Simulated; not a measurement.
{"material": "amorphous Tb₀.₉Ta₀.₁O₁.₃₇N₀.₁₅ on GaN", "family": "amorphous insulators on GaN and silicon carbide", "design": {"channel": "GaN", "host": "Tb", "guest": "Ta", "share": 0.1, "nitrogen": 0.1}, "what": "one periodic stack of amorphous Tb₀.₉Ta₀.₁O₁.₃₇N₀.₁₅ and GaN(0001), with two interfaces", "formula": "Ga120Ta4Tb37H18N127O64", "method": "Quenched from the melt with the learned potential PET-MAD, and partly relaxed in r²SCAN (our DFT code) with the channel's inner planes held. The barriers use this stack's line-up, HSE06 edges for the channel, and dielectric-dependent PBE0 edges for the vibrating glass. The channel is two mirrored halves, whose backs are capped with hydrogen and face each other across a gap.", "check_against_measurements": {"summary": "Barriers for holes were compared with 18 photoemission values from three groups, mostly of simple oxides on GaN. A change of insulator within one group's values was 0.63 eV off, against 1.03 eV for predicting no change, but among the metal oxides alone it was hardly better than predicting no change. Barriers for electrons failed the same check (1.6 eV off, no better than no change), and oxynitrides, the interface's own dipole and the other properties are unchecked.", "properties": {"barrier for holes": {"bar": "missed, with an error in a change of 0.63 eV, where 0.5 was allowed and predicting no change gives 1.03", "least_change_taken_as_resolved": "0.65 eV"}}, "failed": {"barrier for electrons": "an error in a change of 1.63 eV, against a bar of 0.50 and 1.60 for predicting no change"}}, "known_limit": "Against 12 measured cases on GaN and SiC, ten of this method's conduction edges were within about 0.8 eV, as often high as low. MgO's was about 3 eV too low, and that of an oxide of Al and Ti 1.5 eV too high. So a change in the barrier for electrons between insulators was no better than predicting none. Where our DFT code holds a lanthanide's 4f shell in the core, it uses pslibrary's PAW files with an added f projector. That projector was set by agreement with VASP, so a repeat in VASP isn't wholly independent.", "caveats": ["The learned potential treated Tb as Y. DFT has Tb with its 4f shell in the core, so the edges leave out any 4f levels.", "By our own rule, a cell is partly crystallised if its cations' strongest Bragg peak is over half a perfect crystal's. Glassy ones have 0.15 to 0.4 of it, and some lie between.", "The hybrid's gaps of these glasses can miss those of real films by about 2 eV either way. Silica's is 9.9 eV against a measured 8.9 (Afanas'ev and Stesmans, 2000), and MgO's barriers on GaN are 2.3 eV for holes and 0.1 for electrons, against a measured 1.2 and 2.8 (Supardan and colleagues, 2019)."], "quench_ps": 13.8, "partly_crystallised": false, "strongest_bragg_peak_of_the_cations": 0.361, "barriers_ev": {"electrons": 1.75, "holes": -0.233}, "r2scan_gap_at_one_k_point_ev": 1.327, "largest_force_left_ev_angstrom": 0.06, "structure_from_learned_potential": {"lattice_angstrom": [[9.567, 5.524, 0.0], [-9.567, 5.524, 0.0], [0.0, 0.0, 48.322]], "sites_fractional": [["Ga", 0.003, 0.4981, 0.5802], ["Ga", 0.1774, 0.8361, 0.5807], ["Ga", 0.005, 0.9958, 0.5804], ["Ga", 0.1618, 0.3242, 0.5826], ["Ga", 0.3363, 0.6626, 0.5802], ["Ga", 0.3397, 0.1716, 0.5832], ["Ga", 0.5118, 0.5086, 0.5827], ["Ga", 0.6713, 0.8358, 0.5723], ["Ga", 0.5037, 0.0006, 0.5841], ["Ga", 0.6709, 0.3316, 0.5804], ["Ga", 0.8443, 0.6644, 0.5785], ["Ga", 0.834, 0.1647, 0.578], ["N", 0.172, 0.6664, 0.5671], ["N", 0.3411, 0.0054, 0.5685], ["N", 0.1708, 0.1642, 0.568], ["N", 0.335, 0.4935, 0.5695], ["N", 0.5023, 0.8335, 0.5672], ["N", 0.5046, 0.3378, 0.5685], ["N", 0.6771, 0.6707, 0.5665], ["N", 0.8408, 0.9996, 0.5657], ["N", 0.6654, 0.1624, 0.567], ["N", 0.8361, 0.4956, 0.5663], ["N", 0.0093, 0.8335, 0.5667], ["N", 0.0022, 0.3324, 0.567], ["Ga", 0.1669, 0.6668, 0.5269], ["Ga", 0.3347, 0.0016, 0.5278], ["Ga", 0.1681, 0.1669, 0.5275], ["Ga", 0.3333, 0.4981, 0.5279], ["Ga", 0.4981, 0.8341, 0.5262], ["Ga", 0.5, 0.3334, 0.5278], ["Ga", 0.6674, 0.6648, 0.5258], ["Ga", 0.8363, 0.0016, 0.5253], ["Ga", 0.6653, 0.1657, 0.5269], ["Ga", 0.8335, 0.4985, 0.5264], ["Ga", 0.0019, 0.834, 0.5266], ["Ga", 0.0012, 0.334, 0.5268], ["N", 0.0, 0.5, 0.5136], ["N", 0.1667, 0.8333, 0.5136], ["N", 0.0, 0.0, 0.5136], ["N", 0.1667, 0.3333, 0.5136], ["N", 0.3333, 0.6667, 0.5136], ["N", 0.3333, 0.1667, 0.5136], ["N", 0.5, 0.5, 0.5136], ["N", 0.6667, 0.8333, 0.5136], ["N", 0.5, 0.0, 0.5136], ["N", 0.6667, 0.3333, 0.5136], ["N", 0.8333, 0.6667, 0.5136], ["N", 0.8333, 0.1667, 0.5136], ["Ga", 0.0, 0.5, 0.4731], ["Ga", 0.1667, 0.8333, 0.4731], ["Ga", 0.0, 0.0, 0.4731], ["Ga", 0.1667, 0.3333, 0.4731], ["Ga", 0.3333, 0.6667, 0.4731], ["Ga", 0.3333, 0.1667, 0.4731], ["Ga", 0.5, 0.5, 0.4731], ["Ga", 0.6667, 0.8333, 0.4731], ["Ga", 0.5, 0.0, 0.4731], ["Ga", 0.6667, 0.3333, 0.4731], ["Ga", 0.8333, 0.6667, 0.4731], ["Ga", 0.8333, 0.1667, 0.4731], ["N", 0.1667, 0.6667, 0.4599], ["N", 0.3333, 1.0, 0.4599], ["N", 0.1667, 0.1667, 0.4599], ["N", 0.3333, 0.5, 0.4599], ["N", 0.5, 0.8333, 0.4599], ["N", 0.5, 0.3333, 0.4599], ["N", 0.6667, 0.6667, 0.4599], ["N", 0.8333, 1.0, 0.4599], ["N", 0.6667, 0.1667, 0.4599], ["N", 0.8333, 0.5, 0.4599], ["N", 0.0, 0.8333, 0.4599], ["N", 1.0, 0.3333, 0.4599], ["Ga", 0.1667, 0.6667, 0.4194], ["Ga", 0.3333, 1.0, 0.4194], ["Ga", 0.1667, 0.1667, 0.4194], ["Ga", 0.3333, 0.5, 0.4194], ["Ga", 0.5, 0.8333, 0.4194], ["Ga", 0.5, 0.3333, 0.4194], ["Ga", 0.6667, 0.6667, 0.4194], ["Ga", 0.8333, 1.0, 0.4194], ["Ga", 0.6667, 0.1667, 0.4194], ["Ga", 0.8333, 0.5, 0.4194], ["Ga", 0.0, 0.8333, 0.4194], ["Ga", 1.0, 0.3333, 0.4194], ["N", 0.0, 0.5, 0.4061], ["N", 0.1667, 0.8333, 0.4061], ["N", 0.0, 0.0, 0.4061], ["N", 0.1667, 0.3333, 0.4061], ["N", 0.3333, 0.6667, 0.4061], ["N", 0.3333, 0.1667, 0.4061], ["N", 0.5, 0.5, 0.4061], ["N", 0.6667, 0.8333, 0.4061], ["N", 0.5, 0.0, 0.4061], ["N", 0.6667, 0.3333, 0.4061], ["N", 0.8333, 0.6667, 0.4061], ["N", 0.8333, 0.1667, 0.4061], ["Ga", 0.0, 0.5, 0.3656], ["Ga", 0.1667, 0.8333, 0.3656], ["Ga", 0.0, 0.0, 0.3656], ["Ga", 0.1667, 0.3333, 0.3656], ["Ga", 0.3333, 0.6667, 0.3656], ["Ga", 0.3333, 0.1667, 0.3656], ["Ga", 0.5, 0.5, 0.3656], ["Ga", 0.6667, 0.8333, 0.3656], ["Ga", 0.5, 0.0, 0.3656], ["Ga", 0.6667, 0.3333, 0.3656], ["Ga", 0.8333, 0.6667, 0.3656], ["Ga", 0.8333, 0.1667, 0.3656], ["N", 0.1667, 0.6667, 0.3524], ["N", 0.3333, 1.0, 0.3524], ["N", 0.1667, 0.1667, 0.3524], ["N", 0.3333, 0.5, 0.3524], ["N", 0.5, 0.8333, 0.3524], ["N", 0.5, 0.3333, 0.3524], ["N", 0.6667, 0.6667, 0.3524], ["N", 0.8333, 1.0, 0.3524], ["N", 0.6667, 0.1667, 0.3524], ["N", 0.8333, 0.5, 0.3524], ["N", 0.0, 0.8333, 0.3524], ["N", 1.0, 0.3333, 0.3524], ["H", 0.3333, 1.0, 0.3313], ["H", 0.1667, 0.1667, 0.3313], ["H", 0.3333, 0.5, 0.3313], ["H", 0.5, 0.8333, 0.3313], ["H", 0.6667, 0.6667, 0.3313], ["H", 0.6667, 0.1667, 0.3313], ["H", 0.8333, 0.5, 0.3313], ["H", 0.0, 0.8333, 0.3313], ["H", 1.0, 0.3333, 0.3313], ["Ga", 0.0084, 0.5016, 0.9988], ["Ga", 0.1554, 0.8233, 0.998], ["Ga", 0.9979, 0.0066, 0.9988], ["Ga", 0.1685, 0.3358, 0.008], ["Ga", 0.3408, 0.6739, 0.9986], ["Ga", 0.334, 0.1715, 0.9996], ["Ga", 0.5188, 0.5021, 0.9987], ["Ga", 0.6684, 0.8381, 0.9983], ["Ga", 0.4932, 0.007, 0.9984], ["Ga", 0.6764, 0.3458, 0.9971], ["Ga", 0.8083, 0.6492, 0.9974], ["Ga", 0.8277, 0.1666, 0.0075], ["N", 0.1713, 0.6666, 0.0132], ["N", 0.3225, 0.9978, 0.0122], ["N", 0.1671, 0.1673, 0.0142], ["N", 0.3415, 0.502, 0.0112], ["N", 0.5042, 0.8436, 0.0121], ["N", 0.5022, 0.3294, 0.0136], ["N", 0.6641, 0.6766, 0.015], ["N", 0.8316, 0.0014, 0.0139], ["N", 0.6622, 0.169, 0.0136], ["N", 0.8436, 0.5045, 0.0126], ["N", 0.9871, 0.8296, 0.0098], ["N", 0.9987, 0.3317, 0.0148], ["Ga", 0.1676, 0.6673, 0.0533], ["Ga", 0.3316, 0.9992, 0.0529], ["Ga", 0.1671, 0.1644, 0.0548], ["Ga", 0.338, 0.5036, 0.0538], ["Ga", 0.5017, 0.8356, 0.0528], ["Ga", 0.5006, 0.3327, 0.0535], ["Ga", 0.6673, 0.6685, 0.0541], ["Ga", 0.8326, 0.9976, 0.0545], ["Ga", 0.6631, 0.1668, 0.0541], ["Ga", 0.8343, 0.5007, 0.053], ["Ga", 0.9976, 0.8316, 0.0519], ["Ga", 0.9993, 0.3347, 0.0557], ["N", 0.0, 0.5, 0.067], ["N", 0.1667, 0.8333, 0.067], ["N", 0.0, 0.0, 0.067], ["N", 0.1667, 0.3333, 0.067], ["N", 0.3333, 0.6667, 0.067], ["N", 0.3333, 0.1667, 0.067], ["N", 0.5, 0.5, 0.067], ["N", 0.6667, 0.8333, 0.067], ["N", 0.5, 0.0, 0.067], ["N", 0.6667, 0.3333, 0.067], ["N", 0.8333, 0.6667, 0.067], ["N", 0.8333, 0.1667, 0.067], ["Ga", 0.0, 0.5, 0.1075], ["Ga", 0.1667, 0.8333, 0.1075], ["Ga", 0.0, 0.0, 0.1075], ["Ga", 0.1667, 0.3333, 0.1075], ["Ga", 0.3333, 0.6667, 0.1075], ["Ga", 0.3333, 0.1667, 0.1075], ["Ga", 0.5, 0.5, 0.1075], ["Ga", 0.6667, 0.8333, 0.1075], ["Ga", 0.5, 0.0, 0.1075], ["Ga", 0.6667, 0.3333, 0.1075], ["Ga", 0.8333, 0.6667, 0.1075], ["Ga", 0.8333, 0.1667, 0.1075], ["N", 0.1667, 0.6667, 0.1207], ["N", 0.3333, 1.0, 0.1207], ["N", 0.1667, 0.1667, 0.1207], ["N", 0.3333, 0.5, 0.1207], ["N", 0.5, 0.8333, 0.1207], ["N", 0.5, 0.3333, 0.1207], ["N", 0.6667, 0.6667, 0.1207], ["N", 0.8333, 1.0, 0.1207], ["N", 0.6667, 0.1667, 0.1207], ["N", 0.8333, 0.5, 0.1207], ["N", 0.0, 0.8333, 0.1207], ["N", 1.0, 0.3333, 0.1207], ["Ga", 0.1667, 0.6667, 0.1612], ["Ga", 0.3333, 1.0, 0.1612], ["Ga", 0.1667, 0.1667, 0.1612], ["Ga", 0.3333, 0.5, 0.1612], ["Ga", 0.5, 0.8333, 0.1612], ["Ga", 0.5, 0.3333, 0.1612], ["Ga", 0.6667, 0.6667, 0.1612], ["Ga", 0.8333, 1.0, 0.1612], ["Ga", 0.6667, 0.1667, 0.1612], ["Ga", 0.8333, 0.5, 0.1612], ["Ga", 0.0, 0.8333, 0.1612], ["Ga", 1.0, 0.3333, 0.1612], ["N", 0.0, 0.5, 0.1745], ["N", 0.1667, 0.8333, 0.1745], ["N", 0.0, 0.0, 0.1745], ["N", 0.1667, 0.3333, 0.1745], ["N", 0.3333, 0.6667, 0.1745], ["N", 0.3333, 0.1667, 0.1745], ["N", 0.5, 0.5, 0.1745], ["N", 0.6667, 0.8333, 0.1745], ["N", 0.5, 0.0, 0.1745], ["N", 0.6667, 0.3333, 0.1745], ["N", 0.8333, 0.6667, 0.1745], ["N", 0.8333, 0.1667, 0.1745], ["Ga", 0.0, 0.5, 0.215], ["Ga", 0.1667, 0.8333, 0.215], ["Ga", 0.0, 0.0, 0.215], ["Ga", 0.1667, 0.3333, 0.215], ["Ga", 0.3333, 0.6667, 0.215], ["Ga", 0.3333, 0.1667, 0.215], ["Ga", 0.5, 0.5, 0.215], ["Ga", 0.6667, 0.8333, 0.215], ["Ga", 0.5, 0.0, 0.215], ["Ga", 0.6667, 0.3333, 0.215], ["Ga", 0.8333, 0.6667, 0.215], ["Ga", 0.8333, 0.1667, 0.215], ["N", 0.1667, 0.6667, 0.2282], ["N", 0.3333, 1.0, 0.2282], ["N", 0.1667, 0.1667, 0.2282], ["N", 0.3333, 0.5, 0.2282], ["N", 0.5, 0.8333, 0.2282], ["N", 0.5, 0.3333, 0.2282], ["N", 0.6667, 0.6667, 0.2282], ["N", 0.8333, 1.0, 0.2282], ["N", 0.6667, 0.1667, 0.2282], ["N", 0.8333, 0.5, 0.2282], ["N", 0.0, 0.8333, 0.2282], ["N", 1.0, 0.3333, 0.2282], ["H", 0.3333, 1.0, 0.2493], ["H", 0.1667, 0.1667, 0.2493], ["H", 0.3333, 0.5, 0.2493], ["H", 0.5, 0.8333, 0.2493], ["H", 0.6667, 0.6667, 0.2493], ["H", 0.6667, 0.1667, 0.2493], ["H", 0.8333, 0.5, 0.2493], ["H", 0.0, 0.8333, 0.2493], ["H", 1.0, 0.3333, 0.2493], ["O", 0.3933, 0.1479, 0.906], ["O", 0.333, 0.4747, 0.7998], ["Tb", 0.3829, 0.498, 0.8834], ["Ta", 0.9524, 0.1211, 0.6397], ["O", 0.9627, 0.2654, 0.8344], ["N", 0.6027, 0.2628, 0.6759], ["Tb", 0.4568, 0.1438, 0.7107], ["Tb", 0.3562, 0.6577, 0.8231], ["Tb", 0.2, 0.6151, 0.9327], ["Tb", 0.7752, 0.7321, 0.6433], ["Tb", 0.5269, 0.8836, 0.9365], ["O", 0.5044, 0.8799, 0.8475], ["Tb", 0.4381, 0.6067, 0.7626], ["O", 0.3433, 0.1882, 0.622], ["O", 0.2459, 0.4443, 0.9196], ["N", 0.6515, 0.5212, 0.9698], ["O", 0.5386, 0.6339, 0.8455], ["O", 0.5066, 0.7047, 0.9076], ["O", 0.8322, 0.9958, 0.8565], ["O", 0.7055, 0.282, 0.9031], ["O", 0.8106, 0.7774, 0.9053], ["Tb", 0.2128, 0.0831, 0.8721], ["O", 0.2509, 0.0106, 0.6901], ["O", 0.705, 0.2397, 0.8463], ["Ta", 0.045, 0.675, 0.638], ["Tb", 0.7462, 0.4575, 0.7003], ["Tb", 0.6191, 0.3389, 0.7749], ["O", 0.1077, 0.0508, 0.9134], ["O", 0.2425, 0.6117, 0.7453], ["O", 0.8975, 0.8939, 0.7176], ["O", 0.0714, 0.1152, 0.6688], ["N", 0.1938, 0.8317, 0.6209], ["O", 0.3769, 0.694, 0.9616], ["Tb", 0.8154, 0.8104, 0.7622], ["Tb", 0.8241, 0.1756, 0.875], ["Tb", 0.681, 0.162, 0.6455], ["O", 0.0974, 0.2641, 0.6184], ["O", 0.36, 0.673, 0.6182], ["O", 0.3256, 0.8399, 0.9153], ["Tb", 0.5382, 0.3686, 0.6427], ["Tb", 0.9138, 0.6643, 0.8871], ["Ta", 0.3686, 0.8079, 0.6417], ["O", 0.1766, 0.6717, 0.6644], ["O", 0.475, 0.0255, 0.9604], ["O", 0.3084, 0.9266, 0.8048], ["O", 0.1321, 0.0658, 0.8261], ["O", 0.6104, 0.7705, 0.7381], ["N", 0.4949, 0.9763, 0.6232], ["Tb", 0.3261, 0.2806, 0.8128], ["Tb", 0.0574, 0.8405, 0.7103], ["O", 0.7859, 0.9255, 0.6575], ["O", 0.8841, 0.6652, 0.6157], ["Tb", 0.3142, 0.8363, 0.8719], ["O", 0.4653, 0.8117, 0.674], ["O", 0.4169, 0.9752, 0.7408], ["O", 0.8536, 0.4555, 0.7822], ["O", 0.986, 0.9747, 0.6188], ["Tb", 0.9077, 0.4269, 0.8243], ["Tb", 0.2716, 0.9876, 0.9384], ["O", 0.0503, 0.4683, 0.9637], ["Tb", 0.0621, 0.6164, 0.7653], ["O", 0.553, 0.3612, 0.8187], ["O", 0.956, 0.2116, 0.9155], ["N", 0.3516, 0.1759, 0.7703], ["Tb", 0.6229, 0.9736, 0.7592], ["Tb", 0.5539, 0.2907, 0.871], ["Tb", 0.6414, 0.8231, 0.8721], ["O", 0.6695, 0.317, 0.6182], ["O", 0.9963, 0.5558, 0.9097], ["O", 0.1089, 0.6332, 0.8103], ["Tb", 0.6311, 0.6373, 0.9321], ["Tb", 0.0714, 0.8231, 0.8201], ["O", 0.0128, 0.5137, 0.6181], ["O", 0.9849, 0.5997, 0.7164], ["O", 0.4851, 0.7844, 0.7872], ["O", 0.0041, 0.0814, 0.9644], ["Tb", 0.1564, 0.5533, 0.7048], ["O", 0.6433, 0.5889, 0.7755], ["O", 0.3297, 0.198, 0.961], ["O", 0.5761, 0.5549, 0.6185], ["O", 0.1087, 0.8356, 0.8661], ["O", 0.277, 0.624, 0.8653], ["O", 0.1427, 0.7962, 0.9606], ["O", 0.3934, 0.0685, 0.8548], ["O", 0.7211, 0.0453, 0.7158], ["Tb", 0.1686, 0.2424, 0.937], ["O", 0.8217, 0.9989, 0.7766], ["O", 0.8087, 0.118, 0.6146], ["O", 0.0786, 0.3468, 0.7131], ["O", 0.3341, 0.3026, 0.8597], ["Tb", 0.9489, 0.1389, 0.7049], ["O", 0.7244, 0.3078, 0.9629], ["Tb", 0.6572, 0.8515, 0.6966], ["Tb", 0.5551, 0.3009, 0.9359], ["Tb", 0.5317, 0.0608, 0.824], ["O", 0.8736, 0.8073, 0.8079], ["O", 0.9869, 0.7765, 0.6643], ["Tb", 0.881, 0.3529, 0.9322], ["Tb", 0.6823, 0.5984, 0.8204], ["O", 0.6944, 0.989, 0.9049], ["O", 0.6753, 0.564, 0.6731], ["O", 0.6141, 0.139, 0.7829], ["O", 0.599, 0.346, 0.7306], ["O", 0.8852, 0.2056, 0.6657], ["O", 0.6953, 0.8537, 0.9593], ["Ta", 0.2969, 0.9854, 0.7687], ["Tb", 0.8759, 0.9826, 0.9264], ["N", 0.098, 0.8456, 0.7596], ["Tb", 0.1797, 0.0197, 0.6478], ["Tb", 0.9329, 0.0624, 0.8177], ["N", 0.5643, 0.4581, 0.9036], ["O", 0.8485, 0.5787, 0.8456]]}, "structure_after_r2scan": {"lattice_angstrom": [[9.567, 5.524, 0.0], [-9.567, 5.524, 0.0], [0.0, 0.0, 48.322]], "sites_fractional": [["Ga", 0.0002, 0.4968, 0.5806], ["Ga", 0.174, 0.8343, 0.5811], ["Ga", 0.0018, 0.9946, 0.5806], ["Ga", 0.1589, 0.3227, 0.5829], ["Ga", 0.3339, 0.6611, 0.5801], ["Ga", 0.3363, 0.1698, 0.583], ["Ga", 0.5093, 0.5075, 0.5825], ["Ga", 0.6692, 0.8354, 0.5728], ["Ga", 0.5002, 0.9984, 0.5845], ["Ga", 0.6684, 0.3299, 0.5809], ["Ga", 0.8412, 0.6632, 0.5785], ["Ga", 0.8314, 0.1638, 0.5785], ["N", 0.1693, 0.665, 0.5673], ["N", 0.338, 0.0035, 0.5686], ["N", 0.1677, 0.163, 0.568], ["N", 0.3325, 0.4921, 0.5694], ["N", 0.4997, 0.8319, 0.5673], ["N", 0.5025, 0.3364, 0.5686], ["N", 0.6749, 0.6702, 0.5664], ["N", 0.8387, 0.9993, 0.5658], ["N", 0.6628, 0.161, 0.5672], ["N", 0.8335, 0.4942, 0.5664], ["N", 0.0069, 0.8326, 0.5668], ["N", 0.9999, 0.3316, 0.5672], ["Ga", 0.1665, 0.6667, 0.5271], ["Ga", 0.3343, 0.0013, 0.528], ["Ga", 0.1677, 0.1667, 0.5277], ["Ga", 0.3327, 0.4978, 0.528], ["Ga", 0.4978, 0.8341, 0.5264], ["Ga", 0.4999, 0.3332, 0.5279], ["Ga", 0.6674, 0.6651, 0.5259], ["Ga", 0.8361, 0.0016, 0.5256], ["Ga", 0.6649, 0.1656, 0.5272], ["Ga", 0.8332, 0.4981, 0.5266], ["Ga", 0.0018, 0.834, 0.5268], ["Ga", 0.0009, 0.334, 0.527], ["N", 0.0, 0.5, 0.5136], ["N", 0.1667, 0.8333, 0.5136], ["N", 0.0, 0.0, 0.5136], ["N", 0.1667, 0.3333, 0.5136], ["N", 0.3333, 0.6667, 0.5136], ["N", 0.3333, 0.1667, 0.5136], ["N", 0.5, 0.5, 0.5136], ["N", 0.6667, 0.8333, 0.5136], ["N", 0.5, 0.0, 0.5136], ["N", 0.6667, 0.3333, 0.5136], ["N", 0.8333, 0.6667, 0.5136], ["N", 0.8333, 0.1667, 0.5136], ["Ga", 0.0, 0.5, 0.4731], ["Ga", 0.1667, 0.8333, 0.4731], ["Ga", 0.0, 0.0, 0.4731], ["Ga", 0.1667, 0.3333, 0.4731], ["Ga", 0.3333, 0.6667, 0.4731], ["Ga", 0.3333, 0.1667, 0.4731], ["Ga", 0.5, 0.5, 0.4731], ["Ga", 0.6667, 0.8333, 0.4731], ["Ga", 0.5, 0.0, 0.4731], ["Ga", 0.6667, 0.3333, 0.4731], ["Ga", 0.8333, 0.6667, 0.4731], ["Ga", 0.8333, 0.1667, 0.4731], ["N", 0.1667, 0.6667, 0.4599], ["N", 0.3333, 1.0, 0.4599], ["N", 0.1667, 0.1667, 0.4599], ["N", 0.3333, 0.5, 0.4599], ["N", 0.5, 0.8333, 0.4599], ["N", 0.5, 0.3333, 0.4599], ["N", 0.6667, 0.6667, 0.4599], ["N", 0.8333, 1.0, 0.4599], ["N", 0.6667, 0.1667, 0.4599], ["N", 0.8333, 0.5, 0.4599], ["N", 0.0, 0.8333, 0.4599], ["N", 1.0, 0.3333, 0.4599], ["Ga", 0.1667, 0.6667, 0.4194], ["Ga", 0.3333, 1.0, 0.4194], ["Ga", 0.1667, 0.1667, 0.4194], ["Ga", 0.3333, 0.5, 0.4194], ["Ga", 0.5, 0.8333, 0.4194], ["Ga", 0.5, 0.3333, 0.4194], ["Ga", 0.6667, 0.6667, 0.4194], ["Ga", 0.8333, 1.0, 0.4194], ["Ga", 0.6667, 0.1667, 0.4194], ["Ga", 0.8333, 0.5, 0.4194], ["Ga", 0.0, 0.8333, 0.4194], ["Ga", 1.0, 0.3333, 0.4194], ["N", 0.0, 0.5, 0.4061], ["N", 0.1667, 0.8333, 0.4061], ["N", 0.0, 0.0, 0.4061], ["N", 0.1667, 0.3333, 0.4061], ["N", 0.3333, 0.6667, 0.4061], ["N", 0.3333, 0.1667, 0.4061], ["N", 0.5, 0.5, 0.4061], ["N", 0.6667, 0.8333, 0.4061], ["N", 0.5, 0.0, 0.4061], ["N", 0.6667, 0.3333, 0.4061], ["N", 0.8333, 0.6667, 0.4061], ["N", 0.8333, 0.1667, 0.4061], ["Ga", 0.0, 0.5, 0.3656], ["Ga", 0.1667, 0.8333, 0.3656], ["Ga", 0.0, 0.0, 0.3656], ["Ga", 0.1667, 0.3333, 0.3656], ["Ga", 0.3333, 0.6667, 0.3656], ["Ga", 0.3333, 0.1667, 0.3656], ["Ga", 0.5, 0.5, 0.3656], ["Ga", 0.6667, 0.8333, 0.3656], ["Ga", 0.5, 0.0, 0.3656], ["Ga", 0.6667, 0.3333, 0.3656], ["Ga", 0.8333, 0.6667, 0.3656], ["Ga", 0.8333, 0.1667, 0.3656], ["N", 0.1667, 0.6667, 0.3524], ["N", 0.3333, 1.0, 0.3524], ["N", 0.1667, 0.1667, 0.3524], ["N", 0.3333, 0.5, 0.3524], ["N", 0.5, 0.8333, 0.3524], ["N", 0.5, 0.3333, 0.3524], ["N", 0.6667, 0.6667, 0.3524], ["N", 0.8333, 1.0, 0.3524], ["N", 0.6667, 0.1667, 0.3524], ["N", 0.8333, 0.5, 0.3524], ["N", 0.0, 0.8333, 0.3524], ["N", 1.0, 0.3333, 0.3524], ["H", 0.3333, 1.0, 0.3313], ["H", 0.1667, 0.1667, 0.3313], ["H", 0.3333, 0.5, 0.3313], ["H", 0.5, 0.8333, 0.3313], ["H", 0.6667, 0.6667, 0.3313], ["H", 0.6667, 0.1667, 0.3313], ["H", 0.8333, 0.5, 0.3313], ["H", 0.0, 0.8333, 0.3313], ["H", 1.0, 0.3333, 0.3313], ["Ga", 0.0089, 0.504, 0.9982], ["Ga", 0.1537, 0.826, 0.9986], ["Ga", 0.9971, 0.0089, 0.9992], ["Ga", 0.1663, 0.3356, 0.0069], ["Ga", 0.3388, 0.6743, 0.9984], ["Ga", 0.3344, 0.1729, 0.0001], ["Ga", 0.5185, 0.5037, 0.9986], ["Ga", 0.6672, 0.8391, 0.9986], ["Ga", 0.4918, 0.0069, 0.9988], ["Ga", 0.6764, 0.3434, 0.9977], ["Ga", 0.8067, 0.6502, 0.9969], ["Ga", 0.8287, 0.1676, 0.0065], ["N", 0.1707, 0.6684, 0.0132], ["N", 0.3225, 0.9992, 0.0127], ["N", 0.1672, 0.1688, 0.0145], ["N", 0.34, 0.5022, 0.0111], ["N", 0.5026, 0.8435, 0.0123], ["N", 0.5041, 0.3317, 0.0136], ["N", 0.6636, 0.6773, 0.015], ["N", 0.8305, 0.0022, 0.0142], ["N", 0.6623, 0.1681, 0.0138], ["N", 0.8428, 0.5057, 0.0124], ["N", 0.9854, 0.8314, 0.0104], ["N", 0.9981, 0.3337, 0.0146], ["Ga", 0.1675, 0.6674, 0.0531], ["Ga", 0.3314, 0.9993, 0.053], ["Ga", 0.1671, 0.165, 0.0546], ["Ga", 0.3377, 0.5033, 0.0533], ["Ga", 0.5014, 0.8355, 0.0527], ["Ga", 0.5009, 0.333, 0.0534], ["Ga", 0.6673, 0.6687, 0.054], ["Ga", 0.8324, 0.9979, 0.0543], ["Ga", 0.6635, 0.1666, 0.054], ["Ga", 0.8347, 0.5013, 0.0527], ["Ga", 0.9967, 0.8317, 0.0519], ["Ga", 0.9992, 0.3348, 0.0553], ["N", 0.0, 0.5, 0.067], ["N", 0.1667, 0.8333, 0.067], ["N", 0.0, 0.0, 0.067], ["N", 0.1667, 0.3333, 0.067], ["N", 0.3333, 0.6667, 0.067], ["N", 0.3333, 0.1667, 0.067], ["N", 0.5, 0.5, 0.067], ["N", 0.6667, 0.8333, 0.067], ["N", 0.5, 0.0, 0.067], ["N", 0.6667, 0.3333, 0.067], ["N", 0.8333, 0.6667, 0.067], ["N", 0.8333, 0.1667, 0.067], ["Ga", 0.0, 0.5, 0.1075], ["Ga", 0.1667, 0.8333, 0.1075], ["Ga", 0.0, 0.0, 0.1075], ["Ga", 0.1667, 0.3333, 0.1075], ["Ga", 0.3333, 0.6667, 0.1075], ["Ga", 0.3333, 0.1667, 0.1075], ["Ga", 0.5, 0.5, 0.1075], ["Ga", 0.6667, 0.8333, 0.1075], ["Ga", 0.5, 0.0, 0.1075], ["Ga", 0.6667, 0.3333, 0.1075], ["Ga", 0.8333, 0.6667, 0.1075], ["Ga", 0.8333, 0.1667, 0.1075], ["N", 0.1667, 0.6667, 0.1207], ["N", 0.3333, 1.0, 0.1207], ["N", 0.1667, 0.1667, 0.1207], ["N", 0.3333, 0.5, 0.1207], ["N", 0.5, 0.8333, 0.1207], ["N", 0.5, 0.3333, 0.1207], ["N", 0.6667, 0.6667, 0.1207], ["N", 0.8333, 1.0, 0.1207], ["N", 0.6667, 0.1667, 0.1207], ["N", 0.8333, 0.5, 0.1207], ["N", 0.0, 0.8333, 0.1207], ["N", 1.0, 0.3333, 0.1207], ["Ga", 0.1667, 0.6667, 0.1612], ["Ga", 0.3333, 1.0, 0.1612], ["Ga", 0.1667, 0.1667, 0.1612], ["Ga", 0.3333, 0.5, 0.1612], ["Ga", 0.5, 0.8333, 0.1612], ["Ga", 0.5, 0.3333, 0.1612], ["Ga", 0.6667, 0.6667, 0.1612], ["Ga", 0.8333, 1.0, 0.1612], ["Ga", 0.6667, 0.1667, 0.1612], ["Ga", 0.8333, 0.5, 0.1612], ["Ga", 0.0, 0.8333, 0.1612], ["Ga", 1.0, 0.3333, 0.1612], ["N", 0.0, 0.5, 0.1745], ["N", 0.1667, 0.8333, 0.1745], ["N", 0.0, 0.0, 0.1745], ["N", 0.1667, 0.3333, 0.1745], ["N", 0.3333, 0.6667, 0.1745], ["N", 0.3333, 0.1667, 0.1745], ["N", 0.5, 0.5, 0.1745], ["N", 0.6667, 0.8333, 0.1745], ["N", 0.5, 0.0, 0.1745], ["N", 0.6667, 0.3333, 0.1745], ["N", 0.8333, 0.6667, 0.1745], ["N", 0.8333, 0.1667, 0.1745], ["Ga", 0.0, 0.5, 0.215], ["Ga", 0.1667, 0.8333, 0.215], ["Ga", 0.0, 0.0, 0.215], ["Ga", 0.1667, 0.3333, 0.215], ["Ga", 0.3333, 0.6667, 0.215], ["Ga", 0.3333, 0.1667, 0.215], ["Ga", 0.5, 0.5, 0.215], ["Ga", 0.6667, 0.8333, 0.215], ["Ga", 0.5, 0.0, 0.215], ["Ga", 0.6667, 0.3333, 0.215], ["Ga", 0.8333, 0.6667, 0.215], ["Ga", 0.8333, 0.1667, 0.215], ["N", 0.1667, 0.6667, 0.2282], ["N", 0.3333, 1.0, 0.2282], ["N", 0.1667, 0.1667, 0.2282], ["N", 0.3333, 0.5, 0.2282], ["N", 0.5, 0.8333, 0.2282], ["N", 0.5, 0.3333, 0.2282], ["N", 0.6667, 0.6667, 0.2282], ["N", 0.8333, 1.0, 0.2282], ["N", 0.6667, 0.1667, 0.2282], ["N", 0.8333, 0.5, 0.2282], ["N", 0.0, 0.8333, 0.2282], ["N", 1.0, 0.3333, 0.2282], ["H", 0.3333, 1.0, 0.2493], ["H", 0.1667, 0.1667, 0.2493], ["H", 0.3333, 0.5, 0.2493], ["H", 0.5, 0.8333, 0.2493], ["H", 0.6667, 0.6667, 0.2493], ["H", 0.6667, 0.1667, 0.2493], ["H", 0.8333, 0.5, 0.2493], ["H", 0.0, 0.8333, 0.2493], ["H", 1.0, 0.3333, 0.2493], ["O", 0.3861, 0.1609, 0.9065], ["O", 0.3198, 0.4659, 0.7999], ["Tb", 0.3764, 0.4929, 0.8819], ["Ta", 0.9467, 0.1216, 0.6399], ["O", 0.9532, 0.2609, 0.8337], ["N", 0.5905, 0.2601, 0.6762], ["Tb", 0.4427, 0.1383, 0.7116], ["Tb", 0.3351, 0.6481, 0.8226], ["Tb", 0.2063, 0.6101, 0.9301], ["Tb", 0.7649, 0.7302, 0.6431], ["Tb", 0.524, 0.8885, 0.9362], ["O", 0.4843, 0.8671, 0.847], ["Tb", 0.4221, 0.5937, 0.7621], ["O", 0.3355, 0.1854, 0.6216], ["O", 0.2515, 0.4411, 0.92], ["N", 0.6497, 0.5258, 0.9692], ["O", 0.5231, 0.6284, 0.8454], ["O", 0.4902, 0.7054, 0.9076], ["O", 0.8183, 0.9939, 0.8554], ["O", 0.7027, 0.286, 0.9034], ["O", 0.8011, 0.7796, 0.9053], ["Tb", 0.2008, 0.0754, 0.8724], ["O", 0.2389, 0.0048, 0.6902], ["O", 0.6939, 0.233, 0.8463], ["Ta", 0.0344, 0.6704, 0.6381], ["Tb", 0.7323, 0.4566, 0.7002], ["Tb", 0.6043, 0.3328, 0.775], ["O", 0.1002, 0.0422, 0.9147], ["O", 0.2291, 0.6027, 0.7446], ["O", 0.8847, 0.8864, 0.7175], ["O", 0.0631, 0.1123, 0.669], ["N", 0.1855, 0.8278, 0.6211], ["O", 0.3744, 0.6965, 0.9616], ["Tb", 0.7999, 0.8006, 0.762], ["Tb", 0.8214, 0.1768, 0.8746], ["Tb", 0.6708, 0.1556, 0.6468], ["O", 0.0938, 0.2643, 0.6185], ["O", 0.3498, 0.6659, 0.6182], ["O", 0.3204, 0.8425, 0.9151], ["Tb", 0.5276, 0.3646, 0.6425], ["Tb", 0.8922, 0.6526, 0.8876], ["Ta", 0.3572, 0.8002, 0.6415], ["O", 0.167, 0.668, 0.6643], ["O", 0.4709, 0.0266, 0.9611], ["O", 0.2913, 0.9195, 0.8059], ["O", 0.1167, 0.056, 0.8266], ["O", 0.5976, 0.7589, 0.738], ["N", 0.4857, 0.97, 0.6234], ["Tb", 0.3103, 0.2704, 0.8126], ["Tb", 0.0467, 0.8332, 0.7107], ["O", 0.7815, 0.9286, 0.6579], ["O", 0.8769, 0.6641, 0.6156], ["Tb", 0.2938, 0.8233, 0.8716], ["O", 0.4522, 0.8012, 0.6737], ["O", 0.3983, 0.9635, 0.7406], ["O", 0.8393, 0.4506, 0.7821], ["O", 0.9785, 0.9731, 0.6189], ["Tb", 0.8937, 0.421, 0.8239], ["Tb", 0.269, 0.988, 0.9385], ["O", 0.0558, 0.4735, 0.9634], ["Tb", 0.0504, 0.6092, 0.7652], ["O", 0.5386, 0.3509, 0.819], ["O", 0.9566, 0.2134, 0.9149], ["N", 0.3362, 0.1661, 0.7702], ["Tb", 0.6034, 0.961, 0.7583], ["Tb", 0.5446, 0.2869, 0.8709], ["Tb", 0.6291, 0.8211, 0.8716], ["O", 0.6614, 0.3121, 0.6187], ["O", 0.9943, 0.5581, 0.9098], ["O", 0.0993, 0.624, 0.8106], ["Tb", 0.6207, 0.6399, 0.9316], ["Tb", 0.0516, 0.8125, 0.8206], ["O", 0.0015, 0.5084, 0.6185], ["O", 0.9721, 0.5907, 0.7166], ["O", 0.4671, 0.7729, 0.7865], ["O", 0.0006, 0.0922, 0.9657], ["Tb", 0.1382, 0.539, 0.7047], ["O", 0.6259, 0.5775, 0.7757], ["O", 0.3296, 0.2, 0.962], ["O", 0.5706, 0.5547, 0.6183], ["O", 0.0905, 0.8268, 0.8665], ["O", 0.2605, 0.6109, 0.8665], ["O", 0.1318, 0.8031, 0.9616], ["O", 0.3812, 0.0589, 0.8565], ["O", 0.7016, 0.032, 0.7146], ["Tb", 0.1715, 0.2379, 0.937], ["O", 0.8035, 0.9895, 0.7758], ["O", 0.8017, 0.1161, 0.6148], ["O", 0.0628, 0.3332, 0.7154], ["O", 0.3237, 0.2954, 0.8595], ["Tb", 0.9327, 0.1259, 0.7051], ["O", 0.7262, 0.3098, 0.9633], ["Tb", 0.6439, 0.8366, 0.6962], ["Tb", 0.558, 0.3098, 0.9355], ["Tb", 0.5174, 0.0525, 0.8243], ["O", 0.8554, 0.8023, 0.8079], ["O", 0.9723, 0.7659, 0.6646], ["Tb", 0.8832, 0.3558, 0.932], ["Tb", 0.6659, 0.5907, 0.8205], ["O", 0.6916, 0.9913, 0.9046], ["O", 0.66, 0.5658, 0.6736], ["O", 0.5947, 0.1285, 0.7822], ["O", 0.5829, 0.3454, 0.7305], ["O", 0.8809, 0.2074, 0.6658], ["O", 0.6927, 0.8597, 0.9598], ["Ta", 0.2829, 0.9761, 0.7693], ["Tb", 0.8725, 0.985, 0.9268], ["N", 0.0845, 0.837, 0.7603], ["Tb", 0.1721, 0.0164, 0.6478], ["Tb", 0.9197, 0.0559, 0.8165], ["N", 0.5735, 0.4686, 0.902], ["O", 0.8398, 0.5775, 0.8446]]}, "definitions": "The barrier for holes is the channel's valence edge less the insulator's, and that for electrons is the insulator's conduction edge less the channel's. By our own rule, the glass's valence edge passes over one filled level for every 20 anions, which in oxides usually puts it 0.2 to 0.7 eV under the highest, and with nitrogen can put it further. Its conduction edge passes over up to as many empty levels that are spread over fewer than ten atoms.", "run_times": ["r²SCAN and HSE06 on the channel's crystal in our DFT code (4 atoms): 11 s on 16 vCPUs (Intel Xeon).", "melt, quench and vibrations of the glass with PET-MAD, 6 runs (101 atoms): 936 to 1,481 s each on 4 vCPUs (AMD EPYC, Intel Xeon).", "r²SCAN relaxation of the glass in our DFT code, 6 runs (101 atoms): 205 to 539 s each on 16 vCPUs (AMD EPYC, Intel Xeon).", "levels of the glass in our DFT code, once with HSE06 and twice with dielectric-dependent PBE0, 6 runs (101 atoms): 246 to 624 s each on 16 vCPUs (AMD EPYC, Intel Xeon).", "melt and quench of the insulator on the channel with PET-MAD, 10 runs (280 atoms): 684 to 1,571 s each on 16 vCPUs (AMD EPYC, Intel Xeon).", "r²SCAN relaxation of the stack in our DFT code, 10 runs (370 atoms): 398 to 1,507 s each on 16 vCPUs (AMD EPYC, Intel Xeon)."]}